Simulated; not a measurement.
{"formula": "EuAl2Ge2", "space_group": "P-3m1", "property": "surface energy and work function", "of": {"face": "(1 0 -1 1)", "termination": "Al, with Ge at 0.74 Å beneath it as cut"}, "method": {"name": "r²SCAN on a slab", "program": "dft", "known_error": "In our r²SCAN tests on four faces of Fe and Ni, work functions were 0.25 to 1.0 eV too low, and Fe's mean surface energy matched measurement; other magnets' are untested."}, "notes": ["The slab was started in the crystal's magnetic order, and no other was tried at the face.", "The surface stress is rough: in our test on one face of a metal, it went from 0.8 to 1.9 N/m with the mesh and the thickness.", "The moments are sizes, for each element's outermost atoms, however deep those lie. Each is within a sphere whose radius is about 0.4 of its atom's shortest bond, so a change in that bond at the face changes the value by that alone.", "The cut breaks 11.8 Eu–Al (3.61 Å), 5.9 Al–Ge (2.55 Å) and 5.9 Eu–Ge (3.10 Å) bonds per nm², besides 2.9 Al–Al (3.06 Å) contacts, for the two new faces together.", "The slab is bare and stoichiometric. A learned potential (PET-OMat) chose its cut and starting positions, from which r²SCAN relaxed it. A reconstruction may have been missed, and no other thickness was tried.", "The remaining notes are on the crystal's structure and ground state.", "r²SCAN puts Eu's filled 4f levels too high, which narrows the gap of a compound of divalent Eu or closes it, and its volume can be 5% too small.", "r²SCAN can choose the wrong magnetic order in a metal."], "caution": "The crystal's structure or ground state is in some doubt; see the notes after the results.", "structure": {"cell": {"a": 4.217, "c": 7.186}, "sites": [["Eu", "1a", 0, 0, 0], ["Al", "2d", "1/3", "2/3", 0.3709], ["Ge", "2d", "1/3", "2/3", 0.7339]], "relaxed_in": "r²SCAN", "starting_structure": "a measured one from the Crystallography Open Database", "slab": {"atoms": 20, "thickness_A": 13.0, "surface_cell": {"a": 4.22, "b": 8.33, "gamma": 75.3}}}, "values": {"surface_energy_J_per_m2": 0.67, "work_function_eV": 3.39, "tensile_surface_stress_averaged_over_directions_N_per_m": 0.0, "outer_atoms_move_out_from_slab_middle_A": {"Al": -0.43}, "moment_within_spheres_of_topmost_atoms_μB": {"Eu": 6.83}, "their_moment_within_spheres_in_the_crystal_μB": {"Eu": 6.79}}, "ground_state": {"method": "r²SCAN", "program": "dft", "energy_above_hull_meV_per_atom": 0, "magnetic_order": "ferromagnetic", "kind_of_order_is_decided_in_this_method": false}, "notes_on_the_results": {"notes": ["The remaining notes are on the crystal's structure and ground state.", "The magnetic order is undecided, since the lowest states are too close to rank with confidence."]}, "run_times": {"this_property": ["The learned potential PET-OMat, first guess at the structure, which DFT may not use (5 atoms): 10 s on 4 vCPUs (AMD EPYC).", "The learned potential PET-OMat, screening and relaxations of candidate slabs, 3 runs (at most 96 atoms): from 18 s (1 face) to 3.2 min (12 faces) on 16 vCPUs, summing to 4.3 min.", "r²SCAN relaxation in a fixed cell, 5 runs (spin-polarised, cell with vacuum, 5 steps): from 15 s (10 atoms, 81 k-points) to 2.4 min (30 atoms, 30 k-points) on 16 vCPUs (AMD EPYC), summing to 5.7 min.", "r²SCAN single point, 10 runs (spin-polarised): from 9 s (5 atoms, 1,690 k-points) to 85 s (30 atoms, 56 k-points, cell with vacuum) on 16 vCPUs (AMD EPYC), summing to 7.4 min.", "Together these used 4.6 vCPU-hours.", "These runs were for 5 cuts of its faces together."]}}